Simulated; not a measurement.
{"formula": "Co2(TeO3)Cl2", "space_group": "P2_1/m", "property": "phonon spectrum", "method": {"name": "harmonic phonons by finite displacements in r²SCAN+U+rVV10", "program": "The DFT code for the forces and phonopy 4.13 for the interpolation, with our own scripts for the force constants and sums", "known_error": "In our tests of r²SCAN on magnetic insulators, mostly with a U, the highest optical frequency at Γ, without any longitudinal shift, was typically 1% from the measured one and at worst 35% (17 crystals), and the entropy, which lacks the spins' part, up to 22% too low (4)."}, "notes": ["The force constants are from frozen waves at 8 distinct wavevectors, on a superlattice that is at least 10 Å across.", "Its magnetic state has less symmetry than its space group, as has any distortion that comes with it, which can split modes, and where it makes two kinds of one named point, the softer is listed.", "The LO–TO splitting is from Born charges and ε∞ found by perturbation theory with PBEsol+U, on the crystal as relaxed in PBEsol+U, with a U of 3.32 eV on Co, so the longitudinal modes and the highest frequency are less sure than the rest.", "The optical frequencies at Γ are without the shift of the longitudinal modes.", "The sums over the modes are given whether or not the crystal survives to each temperature, and leave out anharmonicity, thermal expansion and the spins' part.", "An instability between the calculated wavevectors could be missed, as could a weak one to a uniform strain.", "The Debye temperature is that of a Debye spectrum with the same mean frequency, and can lie far from the usual one, which rests on the sound waves.", "Wavevectors q are in the reciprocal axes of the conventional cell.", "The values leave out spin–orbit coupling.", "The remaining notes are on the crystal's structure and ground state.", "In our tests on oxides, the gap in r²SCAN with a U missed measured ones by 0.5 eV on average, and was about as often too wide as too narrow.", "r²SCAN+U+rVV10 can choose the wrong magnetic order, or give one to a crystal that really has none."], "caution": "Some of these results are doubtful; see the notes after them.", "structure": {"cell": {"a": 5.077, "b": 6.697, "c": 8.075, "beta": 106.44}, "sites": [["Co", "2a", 0, 0, 0], ["Co", "2e", 0.2557, 0.25, 0.7932], ["Te", "2e", 0.6023, 0.25, 0.2555], ["Cl", "2e", 0.1594, 0.25, 0.4924], ["Cl", "2e", 0.7441, 0.25, 0.7868], ["O", "2e", 0.2575, 0.25, 0.0705], ["O", "4f", 0.2442, 0.5408, 0.8409]], "relaxed_in": "r²SCAN+U+rVV10 (U = 2.3 eV on Co)", "starting_structure": "a calculated one from the Materials Project"}, "values": {"has_imaginary_modes": false, "highest_frequency_cm-1": 786, "optical_frequencies_at_gamma_cm-1": [53, 84, 95, 96, 104, 110, 112, 125, 137, 140, 145, 155, 156, 157, 168, 171, 171, 193, 208, 211, 219, 224, 237, 241, 244, 248, 254, 266, 271, 276, 290, 346, 370, 387, 410, 425, 440, 473, 485, 554, 591, 696, 703, 766, 769], "highest_longitudinal_frequency_at_gamma_cm-1": 786, "frequencies_at_zone_boundary_cm-1": {"q = (0, 0, 1/2)": [21, 41, 52, 60, 88, 91, 95, 97, 104, 113, 124, 130, 140, 144, 155, 156, 157, 158, 180, 184, 205, 208, 220, 220, 229, 240, 243, 247, 248, 254, 256, 275, 292, 303, 358, 371, 387, 410, 425, 440, 476, 488, 555, 622, 696, 703, 769, 773], "q = (1/2, 0, 0)": [48, 72, 80, 81, 87, 95, 103, 114, 120, 122, 128, 131, 132, 141, 147, 155, 159, 163, 175, 186, 189, 200, 214, 218, 228, 232, 237, 245, 255, 266, 272, 278, 296, 301, 310, 377, 389, 407, 420, 443, 484, 490, 564, 618, 693, 704, 761, 773], "q = (0, 1/2, 0)": [50, 50, 60, 60, 80, 80, 100, 100, 117, 117, 140, 140, 152, 152, 157, 158, 168, 169, 185, 185, 191, 192, 210, 210, 221, 222, 240, 242, 255, 257, 263, 264, 283, 284, 350, 351, 397, 398, 434, 434, 501, 501, 564, 564, 741, 744, 764, 767], "q = (1/2, 0, 1/2)": [52, 72, 78, 83, 84, 90, 97, 111, 121, 122, 131, 132, 141, 145, 147, 151, 160, 166, 172, 186, 196, 196, 218, 220, 222, 228, 235, 245, 246, 272, 279, 282, 291, 296, 310, 377, 388, 407, 421, 443, 482, 494, 568, 611, 693, 704, 761, 773], "q = (0, 1/2, 1/2)": [61, 61, 72, 73, 79, 79, 97, 97, 107, 107, 132, 133, 151, 152, 163, 163, 175, 176, 183, 183, 193, 194, 214, 214, 225, 226, 235, 235, 260, 260, 266, 267, 279, 280, 346, 346, 403, 404, 433, 434, 499, 500, 566, 566, 737, 739, 763, 765], "q = (1/2, 1/2, 1/2)": [70, 70, 84, 84, 101, 101, 108, 108, 113, 113, 125, 126, 150, 151, 158, 159, 175, 176, 190, 190, 192, 193, 210, 210, 225, 226, 237, 238, 254, 254, 276, 277, 284, 284, 337, 338, 396, 396, 430, 430, 497, 497, 585, 585, 721, 722, 756, 758], "q = (1/2, 1/2, 0)": [75, 76, 85, 85, 96, 96, 108, 108, 113, 114, 133, 134, 144, 144, 157, 158, 172, 172, 189, 189, 193, 194, 203, 203, 233, 233, 243, 243, 257, 257, 268, 268, 287, 288, 335, 336, 395, 396, 431, 431, 496, 496, 583, 583, 723, 724, 756, 757]}, "dispersion_cm-1": {"(ζ, 0, 0)": {"ζ = 0": [0, 0, 0, 53, 84, 95, 95, 104, 110, 112, 125, 137, 140, 155, 156, 157, 157, 168, 171, 173, 208, 210, 219, 224, 228, 237, 241, 248, 251, 266, 271, 273, 276, 291, 346, 370, 387, 410, 425, 440, 473, 495, 554, 634, 696, 703, 766, 775], "ζ = 1/4*": [35, 37, 59, 76, 92, 94, 95, 100, 117, 126, 132, 136, 141, 148, 150, 154, 155, 159, 169, 192, 194, 200, 216, 218, 225, 239, 241, 248, 251, 261, 270, 280, 287, 292, 331, 374, 388, 409, 422, 442, 480, 492, 559, 626, 694, 703, 764, 774], "ζ = 1/2": [48, 72, 80, 81, 87, 95, 103, 114, 120, 122, 128, 131, 132, 141, 147, 155, 159, 163, 175, 186, 189, 200, 214, 218, 228, 232, 237, 245, 255, 266, 272, 278, 296, 301, 310, 377, 389, 407, 420, 443, 484, 490, 564, 618, 693, 704, 761, 773]}, "(0, ζ, 0)": {"ζ = 0": [0, 0, 0, 62, 84, 95, 95, 104, 112, 112, 125, 137, 140, 145, 155, 157, 157, 168, 171, 171, 193, 211, 215, 219, 224, 237, 241, 244, 248, 254, 266, 271, 280, 290, 346, 370, 387, 414, 440, 462, 473, 485, 554, 591, 703, 753, 766, 769], "ζ = 1/4*": [20, 31, 59, 67, 75, 90, 96, 100, 114, 126, 128, 132, 146, 150, 154, 161, 161, 167, 168, 180, 192, 204, 217, 218, 220, 230, 234, 244, 254, 256, 265, 268, 281, 288, 342, 364, 393, 405, 434, 445, 492, 494, 556, 580, 718, 754, 764, 769], "ζ = 1/2": [50, 50, 60, 60, 80, 80, 100, 100, 117, 117, 140, 140, 152, 152, 157, 158, 168, 169, 185, 185, 191, 192, 210, 210, 221, 222, 240, 242, 255, 257, 263, 264, 283, 284, 350, 351, 397, 398, 434, 434, 501, 501, 564, 564, 741, 744, 764, 767]}, "(0, 0, ζ)": {"ζ = 0": [0, 0, 0, 53, 84, 95, 95, 104, 110, 112, 125, 137, 140, 152, 155, 156, 157, 168, 171, 171, 204, 208, 219, 224, 232, 237, 241, 245, 248, 257, 271, 273, 276, 306, 356, 370, 387, 410, 425, 440, 473, 490, 554, 620, 696, 703, 766, 776], "ζ = 1/4*": [14, 27, 38, 53, 89, 93, 95, 101, 106, 111, 124, 136, 140, 145, 156, 157, 157, 160, 176, 179, 204, 208, 219, 223, 229, 239, 242, 246, 248, 256, 260, 275, 286, 305, 357, 370, 387, 410, 425, 440, 474, 489, 554, 621, 696, 703, 767, 775], "ζ = 1/2": [21, 41, 52, 60, 88, 91, 95, 97, 104, 113, 124, 130, 140, 144, 155, 156, 157, 158, 180, 184, 205, 208, 220, 220, 229, 240, 243, 247, 248, 254, 256, 275, 292, 303, 358, 371, 387, 410, 425, 440, 476, 488, 555, 622, 696, 703, 769, 773]}}, "density_of_states": {"bin_width_cm-1": 40, "percent_of_modes": [1, 6, 12, 14, 11, 11, 11, 5, 3, 3, 5, 1, 4, 1, 3, 1, 0, 2, 3, 3]}, "mean_frequency_cm-1": 277, "mean_frequency_by_element_cm-1": {"Co": 190, "Te": 183, "Cl": 169, "O": 438}, "debye_temperature_of_the_mean_frequency_K": 531, "widest_gap_cm-1": 48, "branch_groups": [{"branches": 36, "range_cm-1": [0, 377], "kinetic_energy_percent": {"Cl": 33, "Co": 32, "O": 20, "Te": 15}}, {"branches": 2, "range_cm-1": [387, 414], "kinetic_energy_percent": {"O": 84, "Co": 13}}, {"branches": 2, "range_cm-1": [420, 462], "kinetic_energy_percent": {"O": 91}}, {"branches": 2, "range_cm-1": [473, 512], "kinetic_energy_percent": {"O": 88}}, {"branches": 2, "range_cm-1": [554, 645], "kinetic_energy_percent": {"O": 93}}, {"branches": 4, "range_cm-1": [693, 786], "kinetic_energy_percent": {"O": 93}}], "zero_point_energy_meV_per_atom": 51.5, "vibrational_free_energy_meV_per_atom": {"50 K": 51, "100 K": 48, "200 K": 35, "298 K": 12, "600 K": -96, "1000 K": -297}, "vibrational_entropy_J_per_K_mol_atoms": {"50 K": 2.4, "100 K": 7.9, "200 K": 18.2, "298 K": 26.0, "600 K": 41.7, "1000 K": 54.0}, "isochoric_heat_capacity_J_per_K_mol_atoms": {"50 K": 4.8, "100 K": 11.4, "200 K": 18.0, "298 K": 20.9, "600 K": 23.7, "1000 K": 24.5}, "isochoric_specific_heat_at_298_K_J_per_g_K": 0.459, "mean_on_site_force_constant_N_per_m": {"Co": 155, "Te": 436, "Cl": 71, "O": 218}, "rms_displacement_along_one_axis_at_298_K_Å": null, "rms_displacement_along_one_axis_at_0_K_Å": null, "rms_displacement_by_axis_at_298_K_Å": null}, "ground_state": {"method": "r²SCAN+U+rVV10", "program": "dft", "energy_above_hull_meV_per_atom": 0, "magnetic_order": "antiferromagnetic"}, "notes_on_the_results": {"notes": ["No mode is imaginary at the wavevectors that were calculated. Between them the interpolation dips to 7i cm⁻¹ in a few modes, which is probably its own error.", "The zone's boundary is listed only where a wave doubles the cell. The softest mode there has 42% of its kinetic energy on Te, 34% on Co, 13% on O and 11% on Cl, and moves the atoms mostly along b.", "The displacements are unsettled and may be far off, and the sums at 50 to 200 K are less sure than the rest, since they rest on the longest waves, which the interpolation makes too soft.", "The forces are those of its calculated antiferromagnetic order at 0 K.", "The dispersion's lines are in the reciprocal axes of the conventional cell, and run from Γ up to the wave that doubles the primitive cell. A point with * is interpolated, which is least sure for the lowest branches, and can make a real mode imaginary. At ζ = 0 the longitudinal modes have their shift for that direction. The moments make some equivalent directions unlike. Each line is only one of those, and its indices don't say which. Here the interpolation may well make the lowest modes too soft."]}, "run_times": {"this_property": ["r²SCAN+U+rVV10 single point, 234 runs (spin-polarised): from 56 s (32 atoms, 48 k-points) to 6.0 min (64 atoms, 24 k-points) on 16 vCPUs, summing to 11 h.", "PBEsol+U single point, 2 runs (32 atoms, 24 k-points, spin-polarised): 15 to 18 s each on 16 vCPUs.", "PBEsol+U search for the lowest filling of the orbitals (32 atoms, 8 k-points, spin-polarised, light settings): 1.9 min on 16 vCPUs (AMD EPYC).", "PBEsol+U relaxation, 2 runs (32 atoms, spin-polarised): 33 s (24 k-points, 8 steps) and 40 s (72 k-points, 2 steps) on 16 vCPUs (AMD EPYC).", "PBEsol+U single point with band energies, 4 runs (32 atoms, 72 k-points, spin-polarised): from 34 s (bands at 17 k-points) to 64 s (bands at 98 k-points) on 16 vCPUs (AMD EPYC), summing to 3.4 min.", "PBEsol+U DFPT permittivity and Born charges with their ground state (32 atoms, 36 k-points, 96-point k-mesh for the field's response in a reduced basis, spin-polarised): 11 min on 32 vCPUs (AMD EPYC).", "phonopy, phonon spectrum and thermal properties from given force constants (16 atoms): 8 s on 4 vCPUs (AMD EPYC).", "phonopy, phonon density of states from given force constants (16 atoms): 4 s on 4 vCPUs (AMD EPYC).", "phonopy, phonon dispersion from given force constants (16 atoms): 2 s on 4 vCPUs (AMD EPYC).", "Together these used 178 vCPU-hours."]}}